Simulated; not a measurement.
{"formula": "Al2O3", "space_group": "R-3c", "property": "point defect", "of": {"defect": "interstitial Ni"}, "method": {"name": "r²SCAN supercell at one k-point, searched from several starting structures in PBEsol, corrected for its size, and set against HSE06's band edges, with the energies of the states that are stable or nearly so from a larger supercell of 190 atoms", "program": "VASP 6.6.1, with our DFT code for the band edges and the permittivity, and pydefect 0.10.1 for the correction", "known_error": "Twenty-nine levels of Ti to Cu, nearly all in tetrahedral semiconductors, were 0.2 eV from measured ones on average, but both in gaps of over 3.5 eV were 0.8 too high; formation energies were 0.5 eV off for Schottky and Frenkel pairs, nearly all in halides, and a like calculation of neutral oxygen vacancies was 0.8 eV off; those tests had no larger supercell."}, "notes": ["Charges from +4 to −2 were calculated, in a supercell of 80 atoms whose images lie 9.5 Å apart. There, at one mean-value k-point, away from Γ, VASP relaxed 28 defect structures with PBEsol, and then, with r²SCAN, the best at each charge that the defect held. A relaxation stops, often at its first step in the second functional, once it is predicted to gain under 4 meV more in the first or 8 meV in the second, and that gain is counted. One that runs out of steps may have up to 50 meV left. The size correction (after Kumagai and Oba) uses a static permittivity of 9.3 to 11.3 by axis.", "Where Ni has a partly filled d or f shell, its levels are less sure, since r²SCAN misplaces such a shell.", "The remaining notes are on the crystal's structure and ground state.", "The gap in r²SCAN is typically 20 to 30% too narrow, by our tests."], "caution": "Some of these results are doubtful; see the notes after them.", "structure": {"cell": {"a": 4.759, "c": 12.995}, "sites": [["Al", "12c", 0, 0, 0.1481], ["O", "18e", 0.3064, 0, 0.25]], "relaxed_in": "r²SCAN", "starting_structure": "a measured one from the Crystallography Open Database"}, "values": {"host_band_gap_eV": 8.09, "stable_charges": [4, 3, 2, 1, 0, -2], "transition_levels": [{"charges": "+4/+3", "above_valence_band_eV": 0.49, "below_conduction_band_eV": 7.61}, {"charges": "+3/+2", "above_valence_band_eV": 0.99, "below_conduction_band_eV": 7.1}, {"charges": "+2/+1", "above_valence_band_eV": 4.65, "below_conduction_band_eV": 3.44}, {"charges": "+1/0", "above_valence_band_eV": 5.82, "below_conduction_band_eV": 2.27}, {"charges": "0/-2", "above_valence_band_eV": 7.44, "below_conduction_band_eV": 0.65}], "formation_energy_with_fermi_level_at_valence_band_top_eV": {"+4": -4.19, "+3": -3.7, "+2": -2.71, "+1": 1.94, "0": 7.76, "-1": 15.69, "-2": 22.65}, "formation_energy_with_fermi_level_in_mid_gap_eV": 5.38, "growth_for_these_energies": {"favours_the_defect": "most", "chemical_potentials_from_elements_at_0_K_eV": {"Ni": 0.0}, "in_equilibrium_with": ["elemental Ni"]}, "unpaired_electrons": {"+4": 0, "+3": 1, "+2": 2, "+1": 1, "0": 0, "-2": 0}, "capture_of_a_carrier": {"charge_before": 1, "captures": "hole", "zero_phonon_line_eV": 4.65, "relaxation_energy_eV": 1.52, "mean_phonon_energy_meV": 82, "huang_rhys_factor": 18.6, "classical_barrier_to_nonradiative_capture_eV": 1.62, "emission_peak_if_radiative_eV": 3.13, "emission_width_at_300_K_eV": 0.86}}, "ground_state": {"method": "r²SCAN", "program": "our DFT code", "energy_above_hull_meV_per_atom": 0, "magnetic_order": "none"}, "notes_on_the_results": {"notes": ["Aligned by the mean electrostatic potential, HSE06's valence-band top lies 0.89 eV below r²SCAN's, and its conduction-band bottom 0.05 eV above r²SCAN's, whose gap is 7.16 eV with the supercell's settings. Unless it is said below, a deep level stays put while those edges move, so its depth changes by that edge's shift.", "With r²SCAN, VASP also relaxed the states that are stable or nearly so in a larger supercell, of 190 atoms whose images lie 12.7 Å apart, and corrected them likewise. That changed their energies by −0.14 eV at +4, −0.06 eV at +3, −0.04 eV at +2, −0.02 eV at +1, −0.06 eV at 0, −0.11 eV at −1 and −0.22 eV at −2. The results include those changes, while the structures, the relaxation that follows a capture and any other state's energy are the first cell's. Counting from the valence-band top, the first cell alone gave (+4/+3) at 0.40 eV; (+3/+2) at 0.98 eV; (+2/+1) at 4.63 eV; (+1/0) at 5.86 eV; (0/−2) at 7.52 eV.", "The level (0/−2) takes more than one electron at once (negative U), and there the charge −1 lies 0.49 eV higher.", "At a charge of +2, with two unpaired electrons and 78% of the atoms' spin on one Ni, it has 6 O at 1.97 Å and 2 Al at 2.23 Å. At a charge of +1, with one unpaired electron and 85% of the atoms' spin on one Ni, it has 6 O at 1.99 to 2.16 Å and 2 Al at 2.17 Å. At a charge of +3, with one unpaired electron and 73% of the atoms' spin on one Ni, it has 6 O at 1.86 to 1.98 Å and 2 Al at 2.27 Å. At a charge of +4, it has 6 O at 1.85 Å. At a charge of 0, it has 3 O at 1.82 to 2.21 Å and 1 Al at 2.16 Å.", "At a charge of +1 the defect can capture a hole from the valence-band top, which frees 4.65 eV. The atoms then move, by 1.4 amu^½ Å in mass-weighted distance, and give 1.52 eV to phonons, so the emission peaks at 3.13 eV. Of that relaxation, 0.49 eV is the correction for the cell's size, mostly for the ions' polarisation beyond it. The motion and its forces are only those within the cell. By the forces that set off that motion, the phonons' mean energy is 82 meV, and so the Huang–Rhys factor is 19. That makes the band 0.83 eV wide at half its height in the cold, and 0.86 eV at 300 K. The two states' parabolas cross 1.6 eV up, which is the classical barrier to capture without light. Any error in HSE06's gap passes into these energies. Stiff modes rule the phonons' mean energy, so the Huang–Rhys factor is a lower bound. This isn't the light of a transition within Ni's own d or f shells, which wasn't calculated. The hole is taken from its band's edge, though by this method it first traps itself in this crystal, by 0.81 eV, which would lower the zero-phonon line by as much. In our tests in GaN, this method's emission peaks were 0.15 to 0.9 eV too low.", "With the Fermi level less than 1.35 eV above the valence-band top its energy is below zero, so it would form until it had pushed the Fermi level back.", "The size correction reaches 4.2 eV in the first supercell, so the energy at a charge of +4 and +3 is less sure. The level (+4/+3) lies inside r²SCAN's own valence band, and would leave the gap if it moved with that edge to HSE06's. By this method, the last hole at a charge of +4 is bound hardly more deeply, if at all, than one that traps itself in the perfect crystal, which gains 0.81 eV with its self-interaction avoided. So it may belong or pass to the host, and that charge may not be stable. Its structure at a charge of −2 isn't described here, and may differ by bonds that are broken or made. Only its likeliest places were calculated, so a lower one may have been missed. Only the nearest neighbours are listed, so longer bonds may be left out. HSE06 often makes so wide a gap too narrow, by a few tenths of an eV or, in the widest, by over 2 eV, so levels may lie further from one edge or both than is given, and one just inside the true gap may be missed. The edges' error also passes into the formation energies of charged states, and of those with a shallow or localised carrier.", "The functionals r²SCAN and HSE06 agree that this defect can turn positive (a donor level) or negative (an acceptor level), but not on its charges: in r²SCAN it is stable at a charge of +4, +3, +2, +1, 0 and −2; in HSE06 at +3, +2, +1, 0 and −2. A level counts here however deep it is, and needn't dope the crystal. Of the levels that can be compared, (+3/+2) differs most: r²SCAN and HSE06 put it 12% and 5% of the way up their gaps, and differ by 7% of the gap. These results aren't independent: the hybrid starts from r²SCAN's structures and spins and tries no other charge, and r²SCAN takes HSE06's band edges. The defect wasn't calculated in DD-RSH-CAM.", "Across a series of dopants between the atoms in this crystal, r²SCAN, HSE06 and DD-RSH-CAM agree on the trend of the levels that all three give as values. Among 8 dopants, 30 pairs of those levels have the same charges and lie at least 5% of the gap apart in some functional, and all three put 30 of these pairs in the same order. That leaves out any level that one of them doesn't settle, on which they may agree less. On whether a dopant can turn positive, negative, both or neither anywhere in the gap, they agree for 8 of the 8 whose stable charges all three give."]}, "run_times": {"this_property": ["Our DFT code, r²SCAN single point (10 atoms, 100 k-points): 6 s on 4 vCPUs (Intel Xeon).", "Our DFT code, HSE06 single point with band energies (10 atoms, 4×4×4 k-mesh, bands at 1 k-point): 9 s on 16 vCPUs (AMD EPYC).", "Our DFT code, r²SCAN single point with band energies (10 atoms, 6×6×6 k-mesh, bands at 4 k-points): 5 s on 4 vCPUs (Intel Xeon).", "Our DFT code, r²SCAN DFPT Γ-point phonons, permittivity and Born charges with their ground state (10 atoms, 100 k-points, further k-points of its own for the field's response): 9 s on 16 vCPUs (AMD EPYC).", "pydefect, finite-size charge corrections, 40 runs: 1 to 3 s each on 4 vCPUs (AMD EPYC), summing to 82 s.", "Its runs, timed or not, include those on the perfect crystal, and any on an element, but not those behind its hull of competing phases."]}}